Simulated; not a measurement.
{"formula": "Sr8Ru3N8", "space_group": "C2/m", "property": "Bader charges", "method": {"name": "r²SCAN, with Bader's analysis of the density", "program": "our DFT code", "known_error": "In our tests on over 100 crystals, our DFT code's and VASP's mean charges of an element differed by 0.01 e in the median, and by about 0.3 e at most, in perchlorates, where our DFT code's match a calculation with all the electrons."}, "notes": ["Sites are numbered by element in the order of the structure's list, and are given only where an element's atoms differ by 0.05 e or more.", "A Bader charge is not an oxidation state: in a salt it's usually smaller, and in an alloy it also counts how the atoms share the space.", "Our own script averages the atoms' charges, and gives any maximum of the density on a bond between two like atoms of a non-metal or metalloid to those atoms.", "Electrons between the atoms, as in an electride, count as an atom's unless the density has a maximum there.", "The remaining notes are on the crystal's structure and ground state.", "r²SCAN can give a metal moments that are too large, or that the real one lacks, and can choose the wrong order."], "caution": "The crystal's structure or ground state is in some doubt; see the notes after the results.", "structure": {"cell": {"a": 18.983, "b": 5.312, "c": 7.593, "beta": 105.96}, "sites": [["Sr", "4i", 0.1007, 0, 0.4587], ["Sr", "4i", 0.1669, 0, 0.9699], ["Sr", "4i", 0.3012, 0, 0.6981], ["Sr", "4i", 0.475, 0, 0.2446], ["Ru", "2a", 0, 0, 0], ["Ru", "4i", 0.3135, 0, 0.293], ["N", "4i", 0.0256, 0, 0.7869], ["N", "4i", 0.2216, 0, 0.3337], ["N", "4i", 0.3257, 0, 0.0615], ["N", "4i", 0.4, 0, 0.4977]], "relaxed_in": "r²SCAN", "starting_structure": "a calculated one from the Alexandria database"}, "values": {"mean_charges_e": {"Sr": 1.43, "Ru": 0.26, "N": -1.53}, "charges_of_unlike_sites_e": {"Ru1": -0.16, "Ru2": 0.48, "N1": -1.51, "N2": -1.51, "N3": -1.48, "N4": -1.61}, "mean_basin_volumes_Å3": {"Sr": 18.8, "Ru": 25.7, "N": 17.6}}, "ground_state": {"method": "r²SCAN", "program": "our DFT code", "energy_above_hull_meV_per_atom": 10, "magnetic_order": "antiferromagnetic", "kind_of_order_is_decided_in_this_method": false}, "notes_on_the_results": {"notes": ["The remaining notes are on the crystal's structure and ground state.", "The magnetic order is undecided, since the lowest states are too close to rank with confidence.", "The ground state leaves out spin–orbit coupling, which is strong on Ru, and can change or remove the moments, and with them the order and any gap."]}, "run_times": {"this_property": ["Our DFT code, r²SCAN single point with Bader charges (38 atoms, 120 k-points, spin-polarised): 3.1 min on 16 vCPUs (AMD EPYC)."]}}